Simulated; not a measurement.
{"formula": "Pd4CuAg4", "space_group": "I4/mmm", "property": "Bader charges", "method": {"name": "r²SCAN, with Bader's analysis of the density", "program": "our DFT code", "known_error": "In our tests on over 100 crystals, our DFT code's and VASP's mean charges of an element differed by 0.01 e in the median, and by about 0.3 e at most, in perchlorates, where our DFT code's match a calculation with all the electrons."}, "notes": ["A Bader charge is not an oxidation state: in a salt it's usually smaller, and in an alloy it also counts how the atoms share the space.", "Our own script averages the atoms' charges, and gives any maximum of the density on a bond between two like atoms of a non-metal or metalloid to those atoms.", "Electrons between the atoms, as in an electride, count as an atom's unless the density has a maximum there."], "structure": {"cell": {"a": 8.352, "c": 4.009}, "sites": [["Pd", "8i", 0.3325, 0, 0], ["Cu", "2a", 0, 0, 0], ["Ag", "8h", 0.3352, 0.3352, 0]], "relaxed_in": "r²SCAN", "starting_structure": "a calculated one from the Alexandria database"}, "values": {"mean_charges_e": {"Pd": -0.14, "Cu": 0.23, "Ag": 0.09}, "mean_basin_volumes_Å3": {"Pd": 16.2, "Cu": 12.5, "Ag": 15.6}}, "ground_state": {"method": "r²SCAN", "program": "our DFT code", "energy_above_hull_meV_per_atom": 42, "magnetic_order": "none"}, "run_times": {"this_property": ["Our DFT code, r²SCAN single point with Bader charges (9 atoms, 648 k-points): 29 s on 4 vCPUs (AMD EPYC)."]}}